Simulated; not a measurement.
{"material": "amorphous SiO₂/largely crystalline HfO₂ with an oxide layer of 75% Ac and 25% Ce", "family": "dipole layers between amorphous silica and largely crystalline hafnia", "design": {"dopant": "Ac", "codopant": "Ce", "share": 25}, "added_cations_1e14_per_cm2": {"Ac": 5.44, "Ce": 1.81}, "method": "Learned potentials made this structure. NEP89 quenched the two films, and PET-MAD relaxed them, and then, with every mass set to 25 u, melted the middle of the stack at 5000 K, held it at 3200 K for 4.5 ps, cooled it to 1400 K in 9 ps and then to 100 K, and relaxed it. r²SCAN at 500 eV (PAW, Γ point, dipole correction) then relaxed it for up to 12 steps, towards 0.12 eV/Å. Atoms tagged 0 stayed where the potentials put them, and those tagged 2 moved as one body. The undoped stacks' and crystalline oxides' values were calculated beforehand in the DFT code, with the same PAW files. A threshold shift is the vacuum step of a blank, which is the same stack with a layer of HfO₂, less this stack's.", "check_against_measurements": "This method missed its check: for six elements, differences between mean shifts were 0.32 V off, where 0.25 was allowed and predicting no change gives 0.44. That supports a large change's direction, and not its size. The other quantities are unchecked. No measured shift was compared for Ac. No measured shift was compared for Ce.", "limits": "There is no silicon channel, gate metal or fixed charge, and the layer was put at the interface by hand. The potentials have no explicit long-range electrostatics. PET-MAD's energies favour large dipoles more than r²SCAN's do, so it probably exaggerates differences between layers. The slab's free faces can set its gap. The melt's height is fixed by an assumed volume for each oxide, which the added thickness mostly repeats.", "note": "This is one small glass. Its step scatters from glass to glass by 0.6 to 1.2 V, depending on the layer, so only the mean of many is a prediction. A state's shares are as the DFT code divides it among the atoms, and another division would give other shares.", "zero_of_the_shifts": "The blank only adds HfO₂ to HfO₂, which should shift nothing, yet its vacuum step lies 0.26 ± 0.05 V from that of the stack with no layer, for an unknown cause. So the zero of these shifts is unsure by about that much, and those from the blank were mostly more negative than the measured ones.", "threshold_shift_of_all_cells_V": {"mean": -0.518, "standard_error": 0.067, "cells": 126, "mean_from_the_stack_with_no_layer": -0.249}, "r2SCAN": {"vacuum_step_hafnia_less_silica_eV": -1.703, "slab_gap_eV": 0.72, "highest_filled_state_shares": {"O": 0.91, "Si": 0.03, "Hf": 0.0, "Ce": 0.0, "Ac": 0.06}, "lowest_empty_state_shares": {"O": 0.04, "Si": 0.0, "Hf": 0.0, "Ce": 0.96, "Ac": 0.0}, "threshold_shift_V": -0.073, "largest_force_left_eV_per_angstrom": 0.177, "dopants": {"Ac": {"effective_coordination_number": 6.39, "oxygen_bond_angstrom": 2.58, "share_of_its_oxygens_on_Si": 0.69, "share_of_its_oxygens_on_Hf": 0.31}, "Ce": {"effective_coordination_number": 3.6, "oxygen_bond_angstrom": 2.134, "share_of_its_oxygens_on_Si": 0.25, "share_of_its_oxygens_on_Hf": 0.5}}, "Si_O_Si_bridges": 40, "oxygens_on_one_Si": 16, "O_O_bonds": 0}, "structure_from_the_learned_potentials": {"cell_angstrom": [10.5, 10.5, 30.0], "elements": "O O Si O Si Si Si O O O O Si O O O O O O O Si O Si O Si O Si Si O O Si O Si O O O O O Si O O Si O Si Si O O Si O O O O Si Si O O O Si O Si O O O O O O O O Si O Si Si O O O O O Hf O O Hf Hf Hf O O Hf O O O O O Hf O O Hf Hf Hf Hf O O O O O Hf O Hf O O O Hf O O O O O O O Hf Hf Hf Hf Hf O Hf Hf O O O O O O Hf O O Hf O O O Hf O O Hf O O O O O O O Ce Ac Ac O Ac O O Ce Ac O Ac Ac O O O O O", "tags": "101011100100100101101010100100100100001110111010000001001110011101100010112121111111211222211212121111211221211222221111112121111111211112211111111111111111111111111", "positions_angstrom": [[3.458, 1.386, 9.894], [4.858, 1.587, 7.504], [4.919, 6.726, 9.373], [4.294, 5.002, 6.583], [10.401, 4.483, 12.056], [3.699, 0.577, 11.23], [7.971, 6.926, 15.895], [9.667, 4.363, 5.987], [8.791, 8.791, 8.13], [5.07, 1.143, 11.922], [9.619, 6.216, 7.65], [8.195, 3.984, 6.608], [4.174, 5.645, 10.354], [8.882, 0.385, 5.036], [7.023, 5.058, 6.252], [7.818, 5.409, 10.285], [2.601, 3.229, 5.771], [3.81, 9.49, 10.962], [0.484, 0.251, 13.816], [2.325, 1.642, 5.872], [1.861, 6.09, 18.379], [7.65, 1.052, 5.882], [2.572, 0.68, 12.4], [9.894, 7.629, 8.387], [0.703, 10.034, 11.154], [5.708, 5.776, 6.839], [1.197, 8.036, 6.111], [7.14, 0.931, 13.501], [0.794, 8.129, 7.708], [0.125, 5.529, 6.556], [5.638, 7.766, 10.456], [8.999, 10.402, 8.136], [2.305, 1.253, 7.475], [1.878, 6.31, 14.482], [0.942, 1.291, 5.129], [7.701, 0.554, 7.434], [5.988, 5.991, 8.427], [3.509, 1.893, 8.382], [1.714, 8.523, 12.953], [5.701, 9.235, 12.774], [4.417, 5.637, 11.966], [0.524, 9.231, 5.258], [4.781, 8.435, 11.69], [1.322, 10.083, 12.646], [10.084, 4.218, 10.458], [8.339, 3.732, 8.204], [0.933, 7.16, 13.452], [3.242, 3.494, 8.391], [4.696, 9.592, 6.948], [5.389, 7.23, 6.178], [7.774, 2.646, 5.829], [4.857, 0.524, 6.246], [4.173, 8.086, 6.855], [7.848, 2.784, 10.559], [3.883, 7.493, 8.349], [3.593, 0.827, 5.263], [8.521, 4.037, 9.821], [10.106, 7.632, 14.236], [9.763, 9.457, 10.714], [1.544, 5.079, 7.216], [6.196, 0.616, 5.348], [8.435, 8.361, 16.532], [9.057, 5.705, 16.039], [9.973, 7.906, 10.03], [0.556, 6.672, 5.49], [9.221, 0.127, 9.712], [0.94, 3.49, 12.718], [10.387, 0.167, 5.616], [2.803, 8.039, 5.995], [2.924, 4.26, 6.986], [5.687, 0.326, 13.255], [10.269, 0.291, 7.226], [7.329, 7.748, 18.881], [8.532, 1.066, 22.122], [6.048, 4.468, 23.141], [3.756, 4.527, 12.904], [1.773, 6.215, 24.117], [4.948, 6.227, 21.694], [3.116, 8.002, 20.268], [1.326, 6.313, 20.345], [7.246, 9.588, 17.859], [3.686, 8.233, 18.19], [0.602, 0.871, 20.386], [4.75, 1.666, 17.545], [9.458, 0.966, 23.895], [9.778, 6.298, 19.661], [9.808, 2.699, 19.363], [6.046, 0.968, 23.148], [8.244, 2.716, 24.242], [3.103, 7.966, 24.079], [6.936, 6.221, 22.522], [9.528, 1.088, 16.326], [5.012, 9.705, 21.718], [1.774, 9.712, 24.121], [4.04, 7.97, 22.23], [6.937, 2.717, 22.523], [1.412, 2.813, 20.391], [8.242, 6.21, 24.238], [8.472, 7.845, 22.09], [7.889, 4.493, 18.354], [9.225, 9.835, 18.837], [0.516, 8.289, 20.532], [9.46, 4.466, 23.882], [7.313, 7.186, 14.437], [4.501, 0.075, 16.343], [3.099, 0.964, 24.068], [0.022, 2.708, 23.179], [5.199, 9.488, 18.313], [6.937, 9.718, 22.526], [8.482, 4.354, 22.15], [2.438, 6.294, 22.213], [8.242, 9.712, 24.248], [0.021, 6.214, 23.182], [0.02, 9.712, 23.19], [6.046, 7.968, 23.149], [0.734, 4.461, 24.955], [3.998, 4.495, 22.196], [4.074, 0.954, 22.26], [5.406, 1.987, 19.345], [8.924, 4.443, 20.134], [3.355, 4.545, 18.27], [8.957, 4.48, 12.867], [9.459, 7.966, 23.891], [8.94, 8.154, 20.09], [3.101, 4.468, 24.067], [7.33, 2.632, 20.496], [7.599, 9.769, 20.651], [2.568, 9.779, 22.237], [5.972, 5.595, 12.434], [4.499, 6.357, 18.273], [6.445, 5.863, 18.713], [6.659, 6.345, 16.726], [0.733, 0.966, 24.964], [8.736, 1.028, 20.048], [0.433, 4.493, 20.838], [3.583, 1.037, 20.233], [5.244, 3.957, 18.871], [1.772, 2.713, 24.115], [0.732, 7.961, 24.962], [2.505, 2.673, 22.208], [1.857, 9.797, 20.279], [7.28, 5.793, 20.558], [7.186, 1.052, 18.611], [5.001, 2.738, 21.574], [3.199, 4.589, 16.267], [2.169, 9.674, 18.321], [4.612, 0.676, 14.398], [3.844, 8.592, 16.244], [0.86, 1.218, 17.288], [4.923, 5.971, 14.994], [8.172, 6.806, 12.094], [8.826, 9.208, 11.986], [8.097, 3.283, 16.325], [2.932, 4.551, 20.366], [2.491, 1.02, 16.062], [0.791, 5.558, 16.219], [6.851, 3.268, 12.512], [4.039, 7.2, 12.456], [8.864, 9.858, 14.506], [2.474, 2.758, 14.207], [6.53, 10.266, 16.119], [0.417, 6.108, 12.251], [2.023, 2.946, 18.501], [0.498, 3.556, 15.988], [6.37, 3.989, 14.952]]}, "structure_after_r2SCAN": {"cell_angstrom": [10.5, 10.5, 30.0], "elements": "O O Si O Si Si Si O O O O Si O O O O O O O Si O Si O Si O Si Si O O Si O Si O O O O O Si O O Si O Si Si O O Si O O O O Si Si O O O Si O Si O O O O O O O O Si O Si Si O O O O O Hf O O Hf Hf Hf O O Hf O O O O O Hf O O Hf Hf Hf Hf O O O O O Hf O Hf O O O Hf O O O O O O O Hf Hf Hf Hf Hf O Hf Hf O O O O O O Hf O O Hf O O O Hf O O Hf O O O O O O O Ce Ac Ac O Ac O O Ce Ac O Ac Ac O O O O O", "tags": "101011100100100101101010100100100100001110111010000001001110011101100010112121111111211222211212121111211221211222221111112121111111211112211111111111111111111111111", "positions_angstrom": [[3.444, 1.358, 9.892], [4.858, 1.587, 7.504], [4.897, 6.69, 9.374], [4.294, 5.002, 6.583], [10.381, 4.348, 12.082], [3.645, 0.479, 11.199], [8.221, 6.751, 15.744], [9.667, 4.363, 5.987], [8.791, 8.791, 8.13], [4.956, 1.088, 11.975], [9.619, 6.216, 7.65], [8.195, 3.984, 6.608], [4.146, 5.597, 10.328], [8.882, 0.385, 5.036], [7.023, 5.058, 6.252], [7.515, 4.952, 10.444], [2.601, 3.229, 5.771], [3.834, 9.419, 10.867], [0.469, 0.146, 13.875], [2.325, 1.642, 5.872], [2.174, 5.854, 18.391], [7.65, 1.052, 5.882], [2.511, 0.501, 12.365], [9.894, 7.629, 8.387], [0.602, 9.837, 11.249], [5.708, 5.776, 6.839], [1.197, 8.036, 6.111], [7.041, 0.9, 13.522], [0.794, 8.129, 7.708], [0.125, 5.529, 6.556], [5.652, 7.696, 10.458], [8.999, 10.402, 8.136], [2.305, 1.253, 7.475], [1.654, 6.264, 14.632], [0.942, 1.291, 5.129], [7.701, 0.554, 7.434], [5.988, 5.991, 8.427], [3.509, 1.893, 8.382], [1.729, 8.385, 13.038], [5.654, 9.168, 12.764], [4.345, 5.598, 11.955], [0.524, 9.231, 5.258], [4.759, 8.364, 11.667], [1.27, 9.918, 12.709], [10.007, 4.296, 10.467], [8.339, 3.732, 8.204], [0.832, 7.057, 13.453], [3.242, 3.494, 8.391], [4.696, 9.592, 6.948], [5.389, 7.23, 6.178], [7.774, 2.646, 5.829], [4.857, 0.524, 6.246], [4.173, 8.086, 6.855], [8.09, 2.461, 10.517], [3.883, 7.493, 8.349], [3.593, 0.827, 5.263], [8.517, 3.837, 9.84], [9.916, 7.638, 13.912], [9.655, 9.387, 10.713], [1.544, 5.079, 7.216], [6.196, 0.616, 5.348], [8.578, 8.177, 16.437], [9.442, 5.644, 15.829], [9.91, 7.827, 10.029], [0.556, 6.672, 5.49], [9.282, 0.101, 9.696], [0.919, 3.288, 12.636], [10.387, 0.167, 5.616], [2.803, 8.039, 5.995], [2.924, 4.26, 6.986], [5.615, 0.245, 13.275], [10.269, 0.291, 7.226], [7.596, 7.377, 18.792], [8.722, 0.697, 22.074], [6.239, 4.092, 23.085], [3.692, 4.451, 12.859], [1.964, 5.838, 24.062], [5.136, 5.852, 21.664], [3.305, 7.615, 20.246], [1.527, 6.038, 20.328], [7.326, 9.236, 17.806], [3.815, 7.761, 18.146], [0.795, 0.502, 20.35], [4.747, 1.207, 17.635], [9.649, 0.589, 23.84], [10.013, 5.973, 19.606], [10.032, 2.341, 19.386], [6.237, 0.591, 23.092], [8.435, 2.339, 24.187], [3.294, 7.59, 24.024], [7.127, 5.844, 22.467], [9.445, 0.955, 16.345], [5.208, 9.336, 21.653], [1.964, 9.335, 24.066], [4.232, 7.6, 22.182], [7.127, 2.34, 22.468], [1.601, 2.454, 20.326], [8.433, 5.834, 24.182], [8.673, 7.459, 22.03], [8.228, 4.154, 18.234], [9.401, 9.535, 18.784], [0.728, 7.983, 20.48], [9.651, 4.09, 23.827], [7.386, 7.023, 14.381], [4.48, -0.303, 16.348], [3.29, 0.587, 24.013], [0.212, 2.331, 23.124], [5.348, 8.98, 18.314], [7.127, 9.341, 22.47], [8.686, 4.001, 22.097], [2.634, 5.904, 22.166], [8.432, 9.335, 24.193], [0.212, 5.837, 23.126], [0.211, 9.335, 23.135], [6.236, 7.591, 23.094], [0.924, 4.085, 24.9], [4.197, 4.115, 22.148], [4.253, 0.571, 22.228], [5.588, 1.624, 19.312], [9.152, 4.106, 20.066], [3.618, 4.182, 18.251], [8.964, 4.306, 12.938], [9.649, 7.59, 23.836], [9.171, 7.85, 20.013], [3.292, 4.091, 24.012], [7.537, 2.291, 20.456], [7.814, 9.389, 20.626], [2.764, 9.391, 22.201], [5.891, 5.597, 12.464], [4.795, 5.943, 18.09], [6.758, 5.492, 18.572], [7.046, 5.939, 16.595], [0.924, 0.59, 24.909], [8.91, 0.682, 19.994], [0.672, 4.168, 20.778], [3.657, 0.65, 20.235], [5.504, 3.56, 18.736], [1.963, 2.336, 24.06], [0.923, 7.584, 24.907], [2.696, 2.319, 22.171], [2.124, 9.517, 20.188], [7.46, 5.401, 20.482], [7.265, 0.63, 18.656], [5.192, 2.339, 21.505], [3.2, 4.358, 16.247], [2.414, 9.304, 18.252], [4.543, 0.447, 14.453], [3.955, 8.173, 16.204], [0.832, 1.047, 17.125], [5.111, 5.83, 14.955], [8.18, 6.669, 12.014], [8.585, 9.155, 11.868], [8.322, 3.307, 15.841], [3.21, 4.139, 20.296], [2.501, 0.723, 16.062], [1.067, 5.186, 16.335], [6.731, 3.191, 12.237], [3.951, 7.16, 12.402], [8.724, 9.758, 14.405], [2.512, 2.53, 14.085], [6.494, 9.896, 16.104], [0.468, 5.937, 12.284], [2.143, 2.688, 18.421], [0.607, 3.18, 15.937], [6.362, 3.791, 14.737]]}, "run_times": ["melt and quench of 2 cells with the learned potential PET-MAD, 64 runs (165 atoms): 2,107 to 7,137 s each on 4 vCPUs (AMD EPYC, Intel Xeon).", "r²SCAN relaxation, 128 runs (165 atoms): 450 to 18,720 s each on 16 vCPUs (AMD EPYC, Intel Xeon).", "HSE06 single point, 4 runs (165 atoms): 809 to 3,202 s each on 16 vCPUs (AMD EPYC, Intel Xeon)."]}